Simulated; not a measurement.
{"formula": "HfZr3Se6", "space_group": "C2/m", "property": "orbital make-up of the electronic states", "method": {"name": "r²SCAN, with Löwdin's projections of the states", "program": "our DFT code", "known_error": "In our tests on 61 crystals, our DFT code and VASP agreed within 0.05 eV on a centre and 1 point on a share nine times in ten, but another choice of orbitals often changes a share by 10 to 60% of itself, and typically moves a centre by 0.1 eV, or by 0.3 for an early metal's d and 0.7 for a metal's p."}, "notes": ["Our DFT code projects the states on free atoms' orbitals, made orthogonal by Löwdin's method, and our own script averages over energy, so counts and shares are approximate.", "A shell's centre is the mean energy of the middle 80% of its filled states, over all its element's atoms, and its marks are the means around their 10% and 90% points. Its count includes its share of the bonds, so a formally empty shell has one too.", "Energies are from the Fermi level, and states are counted down to −17 eV. A shell may have gaps between its marks, so its centre is a mean and needn't be a level. Weight in a distant band can pull a mark far out, and the centre too.", "Densities of states are of both spins, and are converged to about 5%, except beside narrow peaks and in dips. Those at the Fermi level are averaged over about 0.1 eV, so beside a steep edge they take in its tail.", "The rest of the states lies in shells that aren't named, such as most elements' outer s, or in no orbital, as between the atoms. Most metals' empty p shells aren't projected on, so their neighbours' counts and shares take in part of that weight.", "These states are calculated without spin–orbit coupling, which would split Hf 5d and Se 4p."], "values": {"filled_shells": {"Hf 5d": {"electrons_per_atom": 2.9, "centre_eV": null, "lower_mark_eV": null, "upper_mark_eV": -0.4}, "Zr 4d": {"electrons_per_atom": 3.0, "centre_eV": null, "lower_mark_eV": null, "upper_mark_eV": -0.3}, "Se 4p": {"electrons_per_atom": 4.5, "centre_eV": -4.28, "lower_mark_eV": -5.9, "upper_mark_eV": -2.7}}, "states_at_the_fermi_level_per_eV_per_atom": 0.49, "mean_states_per_eV_per_atom_in_ranges_from_the_fermi_level": {"−1.5 to 0 eV": 0.27, "−0.3 to 0 eV": 0.51, "0 to 0.3 eV": 0.44, "0 to 1.5 eV": 0.58}, "shares_at_the_fermi_level_percent": {"Zr 4d": 68, "Hf 5d": 14, "Se 4p": 14, "the rest": 4}, "states_at_the_fermi_level_per_eV_per_atom_of_its_element": {"Hf 5d": 0.69, "Zr 4d": 1.1, "Se 4p": 0.11}}, "structure": {"cell": {"a": 6.523, "b": 11.308, "c": 6.618, "beta": 108.9}, "sites": [["Hf", "2a", 0, 0, 0], ["Zr", "2d", 0, 0.5, 0.5], ["Zr", "4g", 0, 0.328, 0], ["Se", "4i", 0.242, 0, 0.7487], ["Se", "8j", 0.246, 0.1681, 0.2625]], "relaxed_in": "r²SCAN", "starting_structure": "a calculated one, made by putting other elements into a structure from the Materials Project or the Crystallography Open Database and relaxing it with the learned potential PET-OMat"}, "ground_state": {"method": "r²SCAN", "program": "our DFT code", "energy_above_hull_meV_per_atom": 27, "magnetic_order": "none"}, "repeats": [{"of": "the analysis of the shells", "report": ["Where the record gives no value, any figure that this repeat has for it isn't a value either.", "Our own script projected VASP's r²SCAN states of our DFT code's structure on free atoms' orbitals, made orthogonal by Löwdin's method, so counts and shares are approximate.", "Filled states per atom, of the shells that this analysis covers, with their centre, and in brackets their mean energies around the 10% and the 90% mark: Hf 5d, 2.9 electrons at −3.97 eV (−10.61 to −0.40); Zr 4d, 3.0 electrons at −3.46 eV (−9.15 to −0.26); Se 4p, 4.5 electrons at −4.28 eV (−5.88 to −2.71).", "Energies are from the Fermi level, and states are counted down to −17 eV. A shell may have gaps between its marks, and a little weight in a distant band can pull either one far out."]}, {"of": "the analysis of the Fermi level", "report": ["Where the record gives no value, any figure that this repeat has for it isn't a value either.", "Our own script projected VASP's r²SCAN states of our DFT code's structure on free atoms' orbitals, made orthogonal by Löwdin's method, so counts and shares are approximate.", "States at the Fermi level, per eV and per atom of each element: Hf 5d 0.695, Zr 4d 1.093 and Se 4p 0.112. So the states there are 14% Hf 5d, 68% Zr 4d, 14% Se 4p and 4% in other orbitals.", "All the states, of both spins, per eV and atom: 0.485 at the Fermi level. Below it they average 0.516 over 0.3 eV and 0.267 over 1.5 eV, and above it 0.439 and 0.583.", "Within 1.5 eV of the Fermi level, and averaged over about 0.1 eV, that density is highest (1.10) at the upper end of that range. It is lowest (0.018) at the lower end of that range."]}], "notes_on_the_results": {"notes": ["Part of Hf 5d lies far down, among the s bands, which pull its lower mark down to −10.7 eV, and can pull its centre too, which comes out at −4.01 eV, so neither is given as a value.", "Part of Zr 4d lies far down, among the s bands, which pull its lower mark down to −9.2 eV, and can pull its centre too, which comes out at −3.46 eV, so neither is given as a value.", "Within 1.5 eV of the Fermi level the density of states, per eV and atom and averaged over about 0.1 eV, is highest (1.10) at the upper end of that range. Within 1.5 eV of the Fermi level it is lowest (0.018) at the lower end of that range."]}, "run_times": {"this_property": ["Our DFT code, r²SCAN single point with density of states (10 atoms, 294 k-points, 1,584-point k-mesh for the density of states): 54 s on 16 vCPUs (AMD EPYC)."]}}